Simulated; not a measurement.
{"formula": "Gd2W4O15", "space_group": "P2_1/c", "property": "Bader charges", "method": {"name": "r²SCAN, with Bader's analysis of the density", "program": "our DFT code", "known_error": "In our tests on over 100 crystals, our DFT code's and VASP's mean charges of an element differed by 0.01 e in the median, and by about 0.3 e at most, in perchlorates, where our DFT code's match a calculation with all the electrons."}, "notes": ["Sites are numbered by element in the order of the structure's list, and are given only where an element's atoms differ by 0.05 e or more.", "A Bader charge is not an oxidation state: in a salt it's usually smaller, and in an alloy it also counts how the atoms share the space.", "Our own script averages the atoms' charges, and gives any maximum of the density on a bond between two like atoms of a non-metal or metalloid to those atoms.", "The values leave out spin–orbit coupling.", "The remaining notes are on the crystal's structure and ground state.", "In a wide-gap oxide of Ti, V, Nb, Ta, Mo or W, the gap in r²SCAN is typically 0 to 15% below the measured edge of absorption, by our tests.", "r²SCAN can choose the wrong magnetic order, or give one to a crystal that really has none."], "caution": "The crystal's structure or ground state is in some doubt; see the notes after the results.", "structure": {"cell": {"a": 6.79, "b": 9.753, "c": 10.765, "beta": 105.64}, "sites": [["Gd", "4e", 0.2893, 0.0239, 0.7234], ["W", "4e", 0.1137, 0.0971, 0.1534], ["W", "4e", 0.4172, 0.7456, 0.9887], ["O", "2a", 0, 0, 0], ["O", "4e", 0.0567, 0.03, 0.2919], ["O", "4e", 0.1104, 0.2227, 0.6469], ["O", "4e", 0.2463, 0.6336, 0.3862], ["O", "4e", 0.2833, 0.6546, 0.0824], ["O", "4e", 0.3749, 0.0584, 0.1783], ["O", "4e", 0.3789, 0.1664, 0.9031], ["O", "4e", 0.4837, 0.1296, 0.6049]], "relaxed_in": "r²SCAN", "starting_structure": "a calculated one from the Materials Project"}, "values": {"mean_charges_e": {"Gd": 2.31, "W": 3.01, "O": -1.11}, "charges_of_unlike_sites_e": {"O1": -1.17, "O2": -1.06, "O3": -1.07, "O4": -1.18, "O5": -1.11, "O6": -1.09, "O7": -1.12, "O8": -1.1}, "mean_basin_volumes_Å3": {"Gd": 14.7, "W": 11.2, "O": 17.3}}, "ground_state": {"method": "r²SCAN", "program": "our DFT code", "energy_above_hull_meV_per_atom": 24, "magnetic_order": "antiferromagnetic", "kind_of_order_is_decided_in_this_method": false}, "notes_on_the_results": {"notes": ["The basins leave out 3% of the cell, where the density is under 0.001 electrons per bohr³.", "The remaining notes are on the crystal's structure and ground state.", "The magnetic order is undecided, since the lowest states are too close to rank with confidence."]}, "run_times": {"this_property": ["Our DFT code, r²SCAN single point with Bader charges (42 atoms, 60 k-points, spin-polarised): 2.6 min on 16 vCPUs (AMD EPYC)."]}}